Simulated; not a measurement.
{"formula": "YRhBi", "space_group": "F-43m", "property": "optical response and colour of a metal", "method": {"name": "r²SCAN", "program": "dft", "known_error": "In our tests on 21 metals, its reflectance near 633 nm missed the measured one by 4 percentage points in the median, but by 19 to 28 in copper, TiN and AuAl₂, and in an earlier test by 38 in VN."}, "notes": ["The spectrum is that of independent particles, without local fields or spin–orbit coupling. The free electrons' damping isn't calculated, but taken as 0.1 eV. The transitions between bands are smeared by 0.1 eV, and their lifetimes, which would smooth peaks and dips, are left out.", "A reflectance is a flat surface's at normal incidence, and the colour is that of its mirror reflection in daylight. They and ε are means over polarisations. The film is free-standing and has that mean ε, and the sunlight is AM1.5G. The sphere is far smaller than the wavelength, and a value for a range is a mean over photon energy. The dip is the lowest clear local minimum from 390 to 750 nm, and its place is only rough.", "The lowest plasmon is taken as the first energy at which ε₁ rises through zero with an ε₂ under 2, or under 5 if that zero is sharp. The strongest peak of energy loss can lie far higher."], "caution": "The crystal's structure or ground state is in some doubt; see the notes after the results.", "structure": {"cell": {"a": 6.631}, "sites": [["Y", "4a", 0, 0, 0], ["Rh", "4c", 0.25, 0.25, 0.25], ["Bi", "4b", 0.5, 0.5, 0.5]], "relaxed_in": "r²SCAN", "starting_structure": "a calculated one from the Open Quantum Materials Database"}, "values": {"unscreened_plasma_energy_of_free_electrons_eV": 4.18, "lowest_plasmon_eV": 1.27, "interband_onset_eV": null, "width_of_clear_window_above_plasmon_eV": 0.0, "reflectance_percent": {"450 nm": 39, "550 nm": 34, "633 nm": 38, "650 nm": 38}, "permittivity_at_633_nm": {"ε1": 8.6, "ε2": 11}, "dip_in_reflectance": {"wavelength_nm": 570, "reflectance_percent": 32}, "interband_ε2": {"0.5 eV": 28, "0.75 eV": 6.6, "1 eV": 2.3, "1.25 eV": 1.3, "1.5 eV": 1.2, "2 eV": 9.9, "3 eV": 8.6, "5 eV": 12}, "colour_CIELAB": {"L*": 66, "a*": 0, "b*": -5, "C*": 5}, "sunlight_absorbed_by_an_opaque_piece_percent": 57, "daylight_through_a_10_nm_film_percent": 41, "absorption_of_a_small_sphere_in_water_um2_per_um3": {"400 to 700 nm": 12, "700 to 1350 nm": 12}, "mean_interband_ε2_from_800_to_2500_nm": 5.3}, "ground_state": {"method": "r²SCAN", "program": "dft", "energy_above_hull_meV_per_atom": 9, "magnetic_order": "none"}, "notes_on_the_results": {"notes": ["With the transitions between bands, the lowest plasmon lies at 1.27 eV, where the mean ε₁ rises through zero and ε₂, with the free electrons' part, is 2.1. With such a loss a zero counts only if its width is under a fifth of its energy, and this one's width is 0.15 eV, which depends on the assumed damping.", "Up to 8 eV, the mean ε₂ of the transitions between bands has local peaks of 14 at 2.6 eV, 16 at 3.9 eV and 14 at 5.8 eV. It is already over 1 at 0.3 eV, the lowest energy that is looked at, so no onset is given. It is over 1 at the plasmon, so no clear window, in which it would stay under 1, opens there.", "Between 0.5 and 5 eV, a small sphere of it in water absorbs with its most prominent peak at 1.17 eV, where its cross-section for each volume is 48 μm² per μm³ and ε is −3.2 + 2.6i. The sphere's plasmon needs ε₁ near −3.5 and a small ε₂.", "The remaining notes are on the crystal's structure and ground state.", "The crystal lies 9 meV per atom above another structure of this formula, one from our own calculations in space group F-43m too but with its atoms arranged differently."]}, "run_times": {"this_property": ["r²SCAN single point with independent-particle optics (3 atoms, 9×9×9 k-mesh, 53 bands, k·p interpolation between the k-points): 34 s on 4 vCPUs (Intel Xeon)."]}}